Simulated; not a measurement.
{"material": "a (001) superlattice of anatase TiO₂ and ZrO₂, with 1 and 1 planes of cations in turn, stress-free", "wanted": "its permittivity, soft modes and gap, as a capacitor's dielectric", "series": ["a (001) superlattice of anatase TiO₂ and another oxide, with 1 and 1 planes of cations in turn, stress-free: that oxide changes", "a (hkl) superlattice of anatase TiO₂ and ZrO₂, with 1 and 1 planes of cations in turn, stress-free: the layers' plane changes", "a (001) superlattice of anatase TiO₂ and ZrO₂, stress-free: the number of planes of each changes"], "method": "Plane-wave PAW DFT in VASP 6.6.1 (a patched build, r10 and r13), at 0 K and without spin, in a neutral periodic cell, Ti₂Zr₂O₈. It has a cutoff of 600 eV, mostly the GW potentials, a correction for Pulay stress, and 16 k-points, moved a quarter of a step off Γ. The learned potential PET-MAD searched for distortions from 34 shaken starts, and PBEsol relaxed its lowest minimum. Each functional relaxed the atoms and the lattice itself, and went on downhill wherever a vibration at Γ was unstable, alone or with a strain, whose stiffness was taken from the learned potential. So only distortions with this cell's period were tried. Force constants are by central differences: along all 33 directions in PBEsol, and along the soft and polar ones (8 in r²SCAN+rVV10 and 9 in the LDA) in the others, with PBEsol's between the rest. Optical permittivities and Born charges are by perturbation theory, which VASP doesn't have for meta-GGAs. So each permittivity that is labelled r²SCAN+rVV10 has that functional's structure and forces, but PBEsol's optical part and Born charges on that structure. For fields of 1 MV/cm, the atoms are relaxed at fixed strain under the field's forces on their zero-field Born charges, with the symmetry that the field leaves. Gaps are on a finer mesh through Γ. A hybrid's is for the r²SCAN+rVV10 structure, as PBEsol's gap there plus the hybrid's change from it on a coarse mesh. The dielectric-dependent hybrid is PBE0 with its share of exact exchange set to 1 over PBEsol's mean optical permittivity there. In PBEsol and the LDA the force constants and the relaxations in a field have a real-space grid twice as fine as the structure's, since the force on Zr is sensitive to it.", "definitions": "Permittivities are relative and at fixed strain, for one domain with classical ions at 0 K, and have no part from moving walls, hopping defects or carriers. a, b and c are the conventional axes of the ideal anatase structure, as this cell deforms them. Where it shears them, values along a, b and c are along the three perpendicular directions that lie nearest to them. A mean is a third of the trace. A numerical range is for every force constant being 0.1 eV/Å² stiffer or softer, and a permittivity is given as over a value where a direction that carries a dipole is too flat to resolve. The permittivity between two fields is the change in electric displacement over the change in field, each applied to the relaxed cell. An axis's soft mode is the lowest transverse vibration that gives at least a tenth of the ions' permittivity along it, or else the one that gives most. Where several give about a tenth, a slight change in the forces can change which that is. A negative frequency is an imaginary one. A polar distortion is one that allows a polarisation which the ions on their ideal sites wouldn't, and may be only a dopant's off-centring. Shifts are from the nearest ideal sites, less the anions' mean shift. Their polarisation has no part from the electrons, and includes that of the atoms that move around a dopant or vacancy, which isn't ferroelectricity. Space groups hold within 0.012 Å, and coordinations are Hoppe's effective ones. A cell's framework is the bonds of the cations on Ti's sites, up to 1.3 times each one's mean length. The cell counts as its phase while it keeps most of the ideal framework's bonds, gains few others, and keeps roughly its shape, so it may be tilted, distorted, or rebuilt around a dopant.", "known_errors": ["Against measurements, where the first method is judged by marks that were set beforehand. In these checks alone, a cell with any polar distortion counts as having a 1/ε of 0, since none of the measured crystals is ferroelectric.", "1/ε of rutile, anatase, SnO₂ and GeO₂ at room temperature, in r²SCAN+rVV10, PBEsol and the LDA: 7 values are off by a mean 27%, 31% and 21%, or with signs −23%, −31% and −19% (mark 20%). That misses.", "1/ε of rutile, titanates and BaZrO₃ under 50 K, in r²SCAN+rVV10, PBEsol and the LDA: 6 values are off by a mean 32%, 49% and 31%, or with signs −27%, −49% and −2.7% (mark 20%). That misses.", "1/ε between undoped oxides or their axes, in r²SCAN+rVV10, PBEsol and the LDA: 20 changes are off by 23%, 24% and 26% of their mean size (mark 50%); the sign is right in 20, 20 and 20 of 20 (mark 80%). That passes. Scored again afterwards, with each polar cell's own permittivity: 20 changes are off by 24%, 26% and 26% of their mean size; the sign is right in 20, 19 and 20 of 20.", "SrTiO₃'s permittivity between ±1 MV/cm at room temperature, from a fit that is probably extrapolated, and which of two directions in rutile a field lowers more, in r²SCAN+rVV10, PBEsol and the LDA: 1 value is off by 39%, 54% and 17%, or with signs 39%, 54% and 17% (mark 30%); the sign is right in 1, 1 and 1 of 1 (mark 100%). That misses.", "Undoped oxides' soft modes at room temperature, in r²SCAN+rVV10, PBEsol and the LDA: 11 values are off by a mean 17%, 27% and 15%, or with signs −14%, −27% and −9% (mark 15%). That misses.", "Undoped oxides' lattice constants at room temperature, in r²SCAN+rVV10, PBEsol and the LDA: 12 values are off by a mean 0.2%, 0.3% and 1.2%, or with signs −0.2%, −0.3% and −1.2% (mark 0.5%). That passes.", "Undoped oxides' optical permittivity, which for the first method is PBEsol's on its structure, in r²SCAN+rVV10, PBEsol and the LDA: 7 values are off by a mean 15%, 16% and 15%, or with signs 15%, 16% and 15% (mark 10%). That misses.", "Undoped oxides' gaps, mostly optical ones, in HSE06, the dielectric-dependent hybrid, r²SCAN+rVV10, PBEsol and the LDA: 18 values are off by a mean 8%, 6%, 29%, 42% and 40%, or with signs −2.6%, 3.0%, −29%, −42% and −40% (mark 10%); 11 changes are off by 38%, 20%, 38%, 48% and 43% of their mean size (mark 50%); the sign is right in 10, 11, 10, 9 and 10 of 11 (mark 80%). That passes.", "No superlattice has a check against measurements.", "A ferroelectric cell's permittivity is that of one frozen domain. So a dopant or strain that makes it more polar can lower it here, and yet raise it at room temperature, by bringing the Curie point nearer. No such permittivity has a check against measurements.", "A finer k-mesh moved a soft mode's force constant by up to 0.1 eV/Å² in rutile, anatase and SrTiO₃, which is about 3% of a permittivity of 100, and 30% of one of 1,000. Equivalent axes can differ by as much. Four cases were repeated whole on finer meshes, which moved their gaps by under 1%.", "In the first 63 repeats in Quantum ESPRESSO, with other potentials, PBEsol's 1/ε differed by a median 3%. Soft crystals differed more: KTaO₃'s permittivity was about 330 here and 2,500 there, and BaO's 109 and 75.", "The learned potential slightly favours polar forms. Of the first 135 cells that were searched again from another seed, two ended lower, by 1 and 4 meV per formula unit. "], "doubts": ["Some of these results are doubtful; see the notes after them."], "static_permittivity_normal_to_the_layers": {"r²SCAN+rVV10": 25.8, "PBEsol": 26.4, "LDA": 24.0}, "static_permittivity_along_a_b_c": {"r²SCAN+rVV10": [42.6, 42.6, 26.1], "PBEsol": [40.5, 40.5, 26.7], "LDA": [51.8, 51.8, 24.4]}, "mean_static_permittivity": {"r²SCAN+rVV10": 37.1, "PBEsol": 35.9, "LDA": 42.7}, "principal_static_permittivities": {"r²SCAN+rVV10": [14.5, 23.6, 73.1], "PBEsol": [14.7, 22.9, 69.9], "LDA": [15.0, 29.9, 83.1]}, "optical_permittivity_along_a_b_c": {"PBEsol on the r²SCAN+rVV10 structure": [5.4, 5.4, 5.03], "PBEsol": [5.36, 5.36, 5.03], "LDA": [5.51, 5.51, 5.06]}, "normal to the layers": {"static_permittivity's_numerical_range": {"r²SCAN+rVV10": [25.3, 26.3], "PBEsol": [25.9, 26.9], "LDA": [23.6, 24.5]}, "permittivity_between_fields_of_±1_MV_per_cm": {"r²SCAN+rVV10": 25.8, "PBEsol": 26.3, "LDA": 24.2}, "polarisation_gained_in_each_field_uC_per_cm2": {"r²SCAN+rVV10": [2.19, 2.19], "PBEsol": [2.24, 2.24], "LDA": [2.05, 2.05]}, "energy_stored_in_each_field_J_per_cm3": {"r²SCAN+rVV10": [1.09, 1.09], "PBEsol": [1.12, 1.12], "LDA": [1.03, 1.03]}}, "soft_mode_along_a_b_c_per_cm": {"r²SCAN+rVV10": [112, 112, 112], "PBEsol": [113, 113, 113], "LDA": [104, 104, 104]}, "its_share_of_the_ions'_permittivity": {"r²SCAN+rVV10": [0.49, 0.49, 0.43], "PBEsol": [0.45, 0.45, 0.41], "LDA": [0.51, 0.51, 0.38]}, "the_cell's_lowest_and_highest_optical_vibration_per_cm": {"PBEsol": [87, 819]}, "gap_eV": {"r²SCAN+rVV10": 2.94, "PBEsol": 2.59, "LDA": 2.48, "HSE06": 4.11, "dielectric-dependent hybrid": 4.3}, "dielectric-dependent_hybrid's_share_of_exact_exchange": 0.19, "space_group": {"r²SCAN+rVV10": "C2, with a polar distortion", "PBEsol": "C2, with a polar distortion", "LDA": "C2, with a polar distortion"}, "a_b_c_A": {"r²SCAN+rVV10": [3.913, 3.913, 10.074], "PBEsol": [3.909, 3.909, 10.071], "LDA": [3.872, 3.872, 10.017]}, "angles_deg": {"r²SCAN+rVV10": [89.4, 89.4, 90.1], "PBEsol": [89.5, 89.5, 90.1], "LDA": [89.4, 89.4, 90.1]}, "volume_per_formula_unit_A3": {"r²SCAN+rVV10": 38.55, "PBEsol": 38.46, "LDA": 37.55}, "mean_polar_shift_of_Ti_along_a_b_c_A": {"r²SCAN+rVV10": [-0.112, 0.112, 0.0], "PBEsol": [-0.116, 0.116, 0.0], "LDA": [-0.096, 0.096, 0.0]}, "polarisation_of_the_ions'_shifts_by_formal_charges_uC_per_cm2": {"r²SCAN+rVV10": 10.8, "PBEsol": 11.5, "LDA": 9.4}, "what_explains_them_in_r²SCAN+rVV10": {"by_element": {"Zr": {"mean_bond_A": 2.068, "shortest_bond_A": 2.034, "coordination": 5.8, "largest_shift_A": 0.03, "mean_PBEsol_born_charge_along_a_b_c_e": [5.34, 5.34, 5.36]}, "Ti": {"mean_bond_A": 1.952, "shortest_bond_A": 1.872, "coordination": 5.5, "largest_shift_A": 0.16, "mean_PBEsol_born_charge_along_a_b_c_e": [6.07, 6.07, 5.26]}, "O": {"largest_shift_A": 0.14, "mean_PBEsol_born_charge_along_a_b_c_e": [-2.85, -2.85, -2.65]}}, "framework's_bonds": {"ideal": 24, "lost": 0, "new": 0}, "valence_edge": {"over_the_mean_potential_at_the_oxygen_cores_eV": 122.28, "elements'_shares": {"O": 0.97}}, "conduction_edge": {"over_the_mean_potential_at_the_oxygen_cores_eV": 125.22, "elements'_shares": {"Ti": 0.9, "O": 0.06}}}, "changes": {"from": "anatase TiO₂, stress-free", "1000 over the mean static permittivity": {"r²SCAN+rVV10": 6.0, "PBEsol": 8.6, "LDA": 1.0, "methods_agree_on_the_sign": "yes"}, "the gap, in eV": {"r²SCAN+rVV10": 0.39, "PBEsol": 0.45, "LDA": 0.37, "HSE06": 0.42, "dielectric-dependent hybrid": 0.8, "methods_agree_on_the_sign": "yes"}}, "r²SCAN+rVV10_structure": {"cell_A": [[3.909, 3.909, 0.042], [3.917, -3.917, 0.0], [-1.98, -1.98, -5.058]], "fractional_positions": {"Zr": "0.0000 0.7591 0.5000; 0.5000 0.2591 0.5000", "Ti": "0.0000 0.9753 0.0000; 0.5000 0.4753 0.0000", "O": "0.3040 0.5056 0.6113; 0.2108 0.7522 0.9306; 0.8040 0.0056 0.6113; 0.2892 0.2522 0.0694; 0.7108 0.2522 0.9306; 0.1960 0.0056 0.3887; 0.7892 0.7522 0.0694; 0.6960 0.5056 0.3887"}}, "notes_on_the_results": {"doubts": ["In r²SCAN+rVV10, PBEsol and the LDA the cell is polar, so its permittivity may be a frozen ferroelectric's, and far from that at room temperature."]}, "run_times": ["a search with the learned potential PET-MAD (12 atoms): 44 s on 16 vCPUs (AMD EPYC).", "PBEsol relaxation in VASP, 2 runs (12 atoms): 78 to 103 s each on 16 vCPUs (AMD EPYC).", "PBEsol forces on displaced atoms in VASP, 2 runs (12 atoms): 810 to 842 s each on 16 vCPUs (AMD EPYC, Intel Xeon).", "r²SCAN+rVV10 relaxation in VASP (12 atoms): 394 s on 16 vCPUs (Intel Xeon).", "PBEsol permittivity and Born charges by perturbation theory in VASP, 2 runs (12 atoms): 214 to 236 s each on 16 vCPUs (AMD EPYC).", "r²SCAN+rVV10 forces on displaced atoms in VASP (12 atoms): 833 s on 16 vCPUs (AMD EPYC).", "LDA relaxation in VASP (12 atoms): 95 s on 16 vCPUs (AMD EPYC).", "LDA forces on displaced atoms in VASP, 3 runs (12 atoms): 60 to 429 s each on 16 vCPUs (AMD EPYC).", "r²SCAN+rVV10 relaxation under constant forces in VASP (12 atoms): 447 s on 16 vCPUs (Intel Xeon).", "r²SCAN+rVV10 levels on a fine mesh in VASP (12 atoms): 169 s on 16 vCPUs (AMD EPYC).", "PBEsol relaxation under constant forces in VASP (12 atoms): 187 s on 16 vCPUs (AMD EPYC).", "PBEsol levels on a fine mesh in VASP, 2 runs (12 atoms): 98 to 110 s each on 16 vCPUs (AMD EPYC).", "LDA permittivity and Born charges by perturbation theory in VASP (12 atoms): 220 s on 16 vCPUs (AMD EPYC).", "LDA relaxation under constant forces in VASP (12 atoms): 176 s on 16 vCPUs (AMD EPYC).", "LDA levels on a fine mesh in VASP (12 atoms): 54 s on 16 vCPUs (AMD EPYC).", "HSE06 single point in VASP (12 atoms): 347 s on 32 vCPUs (AMD EPYC).", "dielectric-dependent hybrid single point in VASP (12 atoms): 321 s on 32 vCPUs (Intel Xeon)."]}